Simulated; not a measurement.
{"fragment": "CH3OH", "formula": "CH4O", "covered_by": "PF3*, 3 in the cell, or 2.9 a nm²", "face": "Ru(0001)", "about": "Part of a network of reactions for the thermal atomic layer deposition of Ru on itself. The slab was cut from the crystal at rev-vdW-DF2's lattice (a = 2.711, c = 4.276 Å), and is 6.4 Å thick, with its lowest 50% of atoms held. In rev-vdW-DF2's tests of this slab with Cl, CO and an adatom, a finer k-mesh than the energies' moved an energy of adsorption by up to 0.01 eV (0.5%), a wider cell (where the site was the same) by 0.01 eV (0.6%), and more held layers by 0.07 eV (3.3%), where the percentages are of those energies' mean size.", "method": "Plane-wave PAW DFT in our DFT code. rev-vdW-DF2 made the structures and vibrations, from starts that learned potentials proposed, and r²SCAN+rVV10, optB88-vdW and RPBE are single points on those structures. optB88-vdW is close kin to rev-vdW-DF2, so their agreement shows little. RPBE has no dispersion, so it binds large fragments too weakly, to the slab and to each other. A star marks what is adsorbed. Energies are electronic, with no zero-point energy unless they say so. PET-MAD ran with D3 dispersion. The slab is Ru64, with its lowest 32 atoms held, in a cell of 1.02 nm² by 22.5 Å, with a dipole correction. Its k-mesh is 2×2 shifted for structures and 3×3 shifted for energies, which are extrapolated from a Gaussian smearing of 0.2 eV. Each energy had a search for lower electronic states. rev-vdW-DF2's also tested for a magnet, and the other methods have spin only where it found one. In a bond or a structure the slab's atoms are marked (s) and the layer's (l), and z is from the slab's highest atom under the layer alone. Atoms count as bonded within 1.22 times the sum of their covalent radii plus 0.1 Å, and hollows of different stacking aren't told apart. Wavenumbers are with the slab held still, so by the reduced mass the stretch of a bond to one of its atoms is too low, by up to about half where that atom is much the lighter. The layer is held still too, so the stretch of a heavy atom's bond to one of its light atoms can be several times too low. The layer's copies are spectators, and whatever the equation names is added to them. Every structure has that same count, which stay whole on the slab but are arranged anew, and its energy is taken against the layer alone, as its own search arranged it, which needn't be the lowest way. What is added can squeeze the spectators into the rest of a small cell, which can cost more than on a wide face at this coverage. Only a metal atom that is added, bare or in a complex, may bond to spectators, and not if one of its ligands is their like. Any other bond to one counts as another species, and so as another step. Whether such a layer would form, or last at a process's temperature, isn't tested here.", "the_layer_alone_in_rev-vdW-DF2": {"copies_by_their_bonds": {"P to 1 Ru": 3}}, "known_errors": ["Against 9 binding energies of H, O and small molecules on Ru, Rh and Ir, derived from measurements, the mean absolute error was 0.33 eV (29% of the mean size) in rev-vdW-DF2, 0.49 (43%) in r²SCAN+rVV10, 0.33 (29%) in optB88-vdW and 0.29 (25%) in RPBE. In rev-vdW-DF2, all of them were too strong. RPBE's error is mostly that of NH₃ and two alkanes, which it binds too weakly or not at all. In rev-vdW-DF2, 7 differences between them of over 0.2 eV (0.61 on average) were 25% off, and 100% had the right sign. So rev-vdW-DF2 missed our pass mark (0.2 eV and 25%, with differences under 50% off and 85% right in sign). Trends between faces are barely tested. No measured case had a halogen, a precursor or a large ligand, or was on Mo or a compound.", "That check is of clean faces. Among spectators only two values were checked, water's binding among O on Ru and CO's barrier to burning among O on Rh (with 0.44 of a layer, against the measured 0.5), and the mean absolute error was 0.18 eV (20% of the mean size) in rev-vdW-DF2, 0.33 (37%) in r²SCAN+rVV10, 0.18 (21%) in optB88-vdW and 0.27 (30%) in RPBE. These are too few for a pass.", "A lower arrangement may exist. A fragment that is no step's reactant has seldom had such a start.", "Of 161 random states and tops on covered faces, a search twice as long from another seed found one lower by over 0.1 eV for 29 (18%), by 1.12 eV at most, and only a higher one for 25. It found one for 1 of the 2 that had none.", "In 14 random cases with no spin in the narrower cells, VASP's r²SCAN+rVV10 gave the saddles' heights over their two ends within 0.008 eV of this program's on average (1.0% of their mean size), and 0.04 eV at worst."], "search": "The learned potential PET-MAD relaxed 72 starts, and then 32 changes to the lowest. Another learned potential relaxed the lowest again. DFT relaxed 5 of the proposed structures.", "reaction": "CH3OH(g) → CH3OH*", "its_energy_eV": {"covered": {"rev-vdW-DF2": -0.93, "r²SCAN+rVV10": -1.08, "optB88-vdW": -1.0, "RPBE": -0.2, "range": "0.88 eV, 110% of their mean size (0.15 eV without RPBE)", "signs": "agree"}, "clean": {"rev-vdW-DF2": -0.76, "r²SCAN+rVV10": -0.92, "optB88-vdW": -0.78, "RPBE": -0.12}}, "rise_from_the_clean_face_eV": {"rev-vdW-DF2": -0.17, "r²SCAN+rVV10": -0.16, "optB88-vdW": -0.21, "RPBE": -0.08, "range": "0.13 eV, 84% of their mean size (0.05 eV without RPBE)", "signs": "agree"}, "in_rev-vdW-DF2": {"bonded": "O to 1 Ru", "bonded_on_the_clean_face": "O to 1 Ru", "bonds_to_the_slab_Å": {"O5–Ru(s)": [2.24]}, "own_bonds_Å": {"C1–H2": 1.1, "C1–H3": 1.1, "C1–H4": 1.1, "C1–O5": 1.45, "O5–H6": 0.98}, "bader_charge_e": 0.07, "bader_charges_e": {"C1": 0.43, "H2": 0.05, "H3": 0.04, "H4": 0.03, "O5": -1.06, "H6": 0.57}, "work_function_eV": {"the_layer_alone": 5.68, "with_it": 5.14}, "wavenumbers_cm-1": "78 85 96 153 179 270 491 942 1039 1122 1297 1406 1427 1438 2935 3017 3051 3571", "to_the_nearest_spectators_Å": ["H6–F(l) 2.43", "H2–F(l) 2.67", "H4–F(l) 2.86"], "structure_Å": "C1 0.00 0.00 3.03; H2 -0.58 0.90 2.80; H3 -0.16 -0.29 4.08; H4 1.07 0.17 2.84; O5 -0.52 -1.05 2.17; H6 -0.06 -1.89 2.39; Ru(s) -0.51 -0.92 -0.06; F(l) 2.23 -2.50 2.95; F(l) -3.23 1.12 2.99; F(l) 2.74 2.49 3.00"}, "run_times": ["a search for a fragment's layers with the learned potential PET-MAD (96 atoms): 1,696 s on 16 vCPUs (AMD EPYC).", "anneals by molecular dynamics, and relaxations with a learned potential, and not DFT (76 atoms): 89 s on one shared H100.", "relaxations with a learned potential, and not DFT, 2 runs (76 to 82 atoms): 1 to 2 s each on one shared H100.", "rev-vdW-DF2 relaxation of a slab in our DFT code, 9 runs (76 to 82 atoms): 71 to 425 s each on 16 vCPUs (AMD EPYC, Intel Xeon).", "rev-vdW-DF2 single point on a slab in our DFT code, with a search for lower electronic states, 3 runs (76 to 82 atoms): 54 to 287 s each on 16 vCPUs (AMD EPYC, Intel Xeon).", "a search for a fragment's poses with the learned potential PET-MAD (70 atoms): 134 s on 16 vCPUs (AMD EPYC).", "a search for a fragment's poses among spectators with the learned potential PET-MAD (82 atoms): 432 s on 16 vCPUs (Intel Xeon).", "r²SCAN+rVV10 single point on a slab in our DFT code, with a search for lower electronic states, 2 runs (76 to 82 atoms): 126 to 189 s each on 16 vCPUs (AMD EPYC).", "optB88-vdW single point on a slab in our DFT code, with a search for lower electronic states, 2 runs (76 to 82 atoms): 47 to 60 s each on 16 vCPUs (AMD EPYC).", "RPBE single point on a slab in our DFT code, with a search for lower electronic states, 2 runs (76 to 82 atoms): 32 to 93 s each on 16 vCPUs (AMD EPYC, Intel Xeon).", "rev-vdW-DF2 force constants of an adsorbate by finite differences in our DFT code (82 atoms): 479 s on 16 vCPUs (AMD EPYC)."]}